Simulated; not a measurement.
{"material": "amorphous Nb₀.₉Y₀.₁O₂.₄ on InAs", "family": "amorphous insulators on silicon, germanium and other cubic channels", "design": {"channel": "InAs", "host": "Nb", "guest": "Y", "share": 0.1, "nitrogen": 0}, "what": "one periodic stack of amorphous Nb₀.₉Y₀.₁O₂.₄ and InAs(001), with two interfaces", "formula": "In48Nb38Y4As40O113", "method": "A stack is periodic, with two abrupt interfaces on InAs(001), and has no native oxide, interlayer, hydrogen or fixed charge. Both of the channel's faces end in In. The insulator has just enough extra anions to take the electrons of the faces' cut bonds. The insulator was melted and quenched between the faces by the learned potential PET-MAD, with every mass set to 25 u, under restraints that keep the channel whole, its back bonds free of anions, the anions apart and the film unpolarised. Then r²SCAN relaxed it for up to about eight steps at one k-point, with the channel's inner planes held, and lined up the two sides by the potentials at their atoms. The insulator's edges are medians over 6 cells of the glass alone, which PET-MAD quenched and r²SCAN relaxed. They are from PBE0 with 1/ε∞ of exact exchange, in one snapshot of PET-MAD's zero-point and 300 K vibrations. The channel's edges are HSE06's at r²SCAN's lattice, with the valence edge raised as spin–orbit coupling raises r²SCAN's. The code is our DFT code, but for the channel's lattice and spin–orbit shift and the glass's ε∞, which are VASP's.", "check_against_measurements": {"summary": "This method failed its check, against internal photoemission from one group on 12 channels and photoemission from seven groups on silicon. Between channels, a change in the insulator's conduction edge over the channel's valence edge was 0.68 eV off (root mean square), where 0.5 was allowed and predicting no change gives 0.70. A change of insulator was 0.69 eV off for electrons, against 0.64, and 0.87 for holes, against 0.92. Without silica, both were about twice as far off as predicting no change. Against internal photoemission, the conduction edges of insulators other than silica lay 0.5 eV too low on silicon, on average, and 0.5 eV too high on germanium. Barriers for holes were 0.7 eV too high on average, and Al₂O₃'s and HfO₂'s on silicon 0.9 to 2.3 eV too high. Nine of the alloy channels weren't compared, SiGe among them. The channel's gap, which the barrier for electrons subtracts, is unchecked, as are the density, the permittivity and the bonds.", "properties": {}}, "caveats": ["The potential feels no long-range field, and it sets where the ions near the interface end up, and so the interface's dipole. Melting eight pairs again in r²SCAN moved their mean barriers by up to 0.7 eV, and the standard errors leave that out.", "A stack has a gap if r²SCAN gives it over 0.3 eV at its one k-point. The others are averaged in, and the mean is unsound if they are the majority.", "By our own rule, a cell is partly crystallised if its cations' strongest Bragg peak is over half a perfect crystal's. Glassy ones have 0.15 to 0.4 of it, and some lie between.", "The hybrid's gaps of these glasses can miss those of real films by about 2 eV either way. Silica's is 9.9 eV against a measured 8.9 (Afanas'ev and Stesmans, 2000)."], "this_stack": {"electron_barrier_ev": 2.413, "hole_barrier_ev": 2.863, "r2scan_gap_at_one_k_point_ev": 1.303}, "mean_of_all_stacks": {"electron_barrier_ev": 2.143, "hole_barrier_ev": 3.132, "percent_with_a_gap": 100.0}, "partly_crystallised": false, "strongest_bragg_peak_of_the_cations": 0.253, "mean_atom_of_the_channel_faces": {"bonds_to_insulator_anions": 2.375, "bonds_to_insulator_cations": 0.0, "bonds_along_the_face": 0.0, "share_with_under_four_bonds": 0.0}, "largest_force_left_ev_angstrom": 0.368, "quench_ps": 13.8, "structure_from_learned_potential": {"lattice_angstrom": [[12.219, 0.0, 0.0], [0.0, 12.219, 0.0], [0.0, 0.0, 38.595]], "sites_fractional": [["In", 0.9941, 0.9964, 0.3864], ["In", 0.2194, 0.2412, 0.383], ["In", 0.9619, 0.488, 0.3873], ["In", 0.2615, 0.7504, 0.3945], ["In", 0.4177, 0.0185, 0.4248], ["In", 0.7613, 0.2603, 0.4034], ["In", 0.5123, 0.5176, 0.4045], ["In", 0.7415, 0.7891, 0.3856], ["As", 0.1131, 0.3892, 0.3506], ["As", 0.3778, 0.1152, 0.3612], ["As", 0.1312, 0.8688, 0.3545], ["As", 0.3874, 0.6239, 0.357], ["As", 0.6267, 0.3773, 0.362], ["As", 0.8597, 0.1292, 0.3562], ["As", 0.5988, 0.9085, 0.3555], ["As", 0.8585, 0.6361, 0.3536], ["In", 0.9932, 0.2454, 0.3158], ["In", 0.2538, 0.0007, 0.3167], ["In", 0.0005, 0.7485, 0.3157], ["In", 0.2581, 0.5073, 0.316], ["In", 0.5038, 0.25, 0.32], ["In", 0.7433, 0.9974, 0.3157], ["In", 0.5077, 0.757, 0.3171], ["In", 0.7428, 0.4938, 0.3164], ["As", 0.125, 0.125, 0.277], ["As", 0.375, 0.375, 0.277], ["As", 0.125, 0.625, 0.277], ["As", 0.375, 0.875, 0.277], ["As", 0.625, 0.125, 0.277], ["As", 0.875, 0.375, 0.277], ["As", 0.625, 0.625, 0.277], ["As", 0.875, 0.875, 0.277], ["In", 0.0, 0.0, 0.2374], ["In", 0.25, 0.25, 0.2374], ["In", 0.0, 0.5, 0.2374], ["In", 0.25, 0.75, 0.2374], ["In", 0.5, 0.0, 0.2374], ["In", 0.75, 0.25, 0.2374], ["In", 0.5, 0.5, 0.2374], ["In", 0.75, 0.75, 0.2374], ["As", 0.125, 0.375, 0.1979], ["As", 0.375, 0.125, 0.1979], ["As", 0.125, 0.875, 0.1979], ["As", 0.375, 0.625, 0.1979], ["As", 0.625, 0.375, 0.1979], ["As", 0.875, 0.125, 0.1979], ["As", 0.625, 0.875, 0.1979], ["As", 0.875, 0.625, 0.1979], ["In", 0.0, 0.25, 0.1583], ["In", 0.25, 0.0, 0.1583], ["In", 0.0, 0.75, 0.1583], ["In", 0.25, 0.5, 0.1583], ["In", 0.5, 0.25, 0.1583], ["In", 0.75, 0.0, 0.1583], ["In", 0.5, 0.75, 0.1583], ["In", 0.75, 0.5, 0.1583], ["As", 0.125, 0.125, 0.1187], ["As", 0.375, 0.375, 0.1187], ["As", 0.125, 0.625, 0.1187], ["As", 0.375, 0.875, 0.1187], ["As", 0.625, 0.125, 0.1187], ["As", 0.875, 0.375, 0.1187], ["As", 0.625, 0.625, 0.1187], ["As", 0.875, 0.875, 0.1187], ["In", 0.0026, 0.0022, 0.0789], ["In", 0.2431, 0.2589, 0.0785], ["In", 0.9955, 0.5062, 0.0791], ["In", 0.2474, 0.7543, 0.079], ["In", 0.5022, 0.9986, 0.0792], ["In", 0.7419, 0.2592, 0.081], ["In", 0.4974, 0.4986, 0.079], ["In", 0.749, 0.7521, 0.0787], ["As", 0.1125, 0.3817, 0.0367], ["As", 0.3876, 0.1433, 0.0427], ["As", 0.1269, 0.8811, 0.0363], ["As", 0.3751, 0.6287, 0.0405], ["As", 0.6245, 0.3793, 0.039], ["As", 0.8844, 0.1498, 0.0443], ["As", 0.6174, 0.8658, 0.0383], ["As", 0.8788, 0.6354, 0.0385], ["In", 0.9459, 0.3034, 0.9982], ["In", 0.2774, 0.0045, 0.0067], ["In", 0.0042, 0.7499, 0.9958], ["In", 0.2205, 0.5334, 0.0037], ["In", 0.517, 0.2467, 0.9966], ["In", 0.7452, 0.0231, 0.016], ["In", 0.5134, 0.7105, 0.994], ["In", 0.7407, 0.5172, 0.0002], ["Nb", 0.7361, 0.5953, 0.8233], ["O", 0.3798, 0.8338, 0.4231], ["Nb", 0.665, 0.9875, 0.7861], ["O", 0.8548, 0.9693, 0.8976], ["O", 0.3234, 0.1998, 0.8057], ["O", 0.2004, 0.8983, 0.5697], ["O", 0.7379, 0.5994, 0.4983], ["O", 0.0954, 0.1203, 0.566], ["O", 0.6597, 0.9059, 0.9486], ["O", 0.0407, 0.7324, 0.578], ["O", 0.1234, 0.7458, 0.6602], ["Nb", 0.1527, 0.1942, 0.9378], ["Nb", 0.9222, 0.8712, 0.4579], ["O", 0.8766, 0.3743, 0.4189], ["Nb", 0.941, 0.1586, 0.7698], ["Nb", 0.4709, 0.7751, 0.7931], ["O", 0.6155, 0.7092, 0.4165], ["O", 0.9628, 0.9542, 0.5678], ["O", 0.0832, 0.2159, 0.7684], ["O", 0.2571, 0.6691, 0.8967], ["Nb", 0.6625, 0.4625, 0.4903], ["O", 0.6114, 0.2644, 0.8303], ["O", 0.8477, 0.0158, 0.9711], ["Nb", 0.1207, 0.8941, 0.6723], ["O", 0.2305, 0.6981, 0.7376], ["Nb", 0.3568, 0.6419, 0.7211], ["O", 0.9262, 0.9556, 0.5012], ["O", 0.9569, 0.0661, 0.8053], ["O", 0.288, 0.5335, 0.9531], ["O", 0.5382, 0.516, 0.5109], ["O", 0.8663, 0.8812, 0.4106], ["O", 0.7787, 0.8925, 0.8014], ["O", 0.9582, 0.911, 0.6789], ["O", 0.4068, 0.3835, 0.4157], ["O", 0.853, 0.8343, 0.7381], ["Nb", 0.762, 0.2791, 0.8212], ["O", 0.2592, 0.0368, 0.4475], ["Nb", 0.4779, 0.8722, 0.8691], ["O", 0.323, 0.912, 0.8727], ["Y", 0.1746, 0.8427, 0.768], ["O", 0.1392, 0.6647, 0.9761], ["O", 0.495, 0.0229, 0.5804], ["O", 0.6354, 0.3139, 0.5106], ["Y", 0.9641, 0.0711, 0.8639], ["O", 0.3825, 0.7927, 0.6089], ["Nb", 0.7418, 0.2101, 0.5005], ["Nb", 0.9191, 0.8078, 0.5741], ["Nb", 0.5395, 0.0066, 0.9544], ["O", 0.5534, 0.9088, 0.8288], ["Nb", 0.9872, 0.0656, 0.5309], ["O", 0.2639, 0.4434, 0.7941], ["O", 0.4483, 0.5284, 0.9023], ["O", 0.1255, 0.6951, 0.5078], ["O", 0.0827, 0.078, 0.911], ["O", 0.8834, 0.1755, 0.524], ["O", 0.1843, 0.0086, 0.7914], ["O", 0.8173, 0.3691, 0.4894], ["O", 0.3303, 0.6254, 0.671], ["O", 0.978, 0.739, 0.4613], ["Nb", 0.5163, 0.7808, 0.445], ["O", 0.3136, 0.0538, 0.6102], ["Nb", 0.8661, 0.7682, 0.7873], ["Nb", 0.8185, 0.9115, 0.9394], ["O", 0.4216, 0.9553, 0.9776], ["Nb", 0.4223, 0.158, 0.8964], ["O", 0.6747, 0.0951, 0.5279], ["Nb", 0.1907, 0.9569, 0.8949], ["O", 0.7958, 0.6365, 0.7758], ["O", 0.8364, 0.4034, 0.9776], ["O", 0.657, 0.7765, 0.6685], ["O", 0.8297, 0.79, 0.6145], ["O", 0.9074, 0.7974, 0.9544], ["Nb", 0.7089, 0.8645, 0.6347], ["O", 0.3495, 0.6404, 0.5252], ["O", 0.739, 0.0038, 0.5983], ["O", 0.0218, 0.5091, 0.4361], ["Nb", 0.3775, 0.2946, 0.4525], ["O", 0.4243, 0.7373, 0.8415], ["Nb", 0.3961, 0.4716, 0.7831], ["O", 0.8387, 0.7004, 0.8353], ["O", 0.0141, 0.7795, 0.787], ["O", 0.1695, 0.6826, 0.4322], ["O", 0.486, 0.9592, 0.6619], ["O", 0.4235, 0.6409, 0.774], ["Nb", 0.1105, 0.6085, 0.4695], ["Y", 0.2135, 0.725, 0.5539], ["O", 0.1184, 0.1603, 0.846], ["O", 0.5271, 0.0887, 0.7806], ["O", 0.0867, 0.9255, 0.8642], ["O", 0.4375, 0.6193, 0.45], ["O", 0.7674, 0.8301, 0.4711], ["O", 0.5854, 0.8658, 0.6069], ["Nb", 0.2554, 0.7068, 0.9397], ["O", 0.6368, 0.6209, 0.9766], ["Nb", 0.5117, 0.607, 0.864], ["Nb", 0.712, 0.7527, 0.507], ["O", 0.2407, 0.3225, 0.9299], ["O", 0.8472, 0.2229, 0.8547], ["Nb", 0.3872, 0.5474, 0.4913], ["O", 0.4542, 0.7548, 0.7144], ["Nb", 0.4824, 0.2029, 0.8068], ["O", 0.0279, 0.255, 0.9538], ["O", 0.2709, 0.8862, 0.6524], ["O", 0.6574, 0.5657, 0.8682], ["Nb", 0.9595, 0.3878, 0.4666], ["Nb", 0.1325, 0.1132, 0.4512], ["O", 0.5614, 0.7497, 0.4913], ["Nb", 0.8482, 0.9534, 0.709], ["O", 0.4757, 0.3339, 0.7805], ["O", 0.0274, 0.4807, 0.4972], ["O", 0.1497, 0.9211, 0.7174], ["O", 0.4897, 0.1587, 0.9427], ["O", 0.3936, 0.7402, 0.9561], ["O", 0.4641, 0.1241, 0.8519], ["O", 0.7007, 0.9922, 0.7389], ["O", 0.9107, 0.0833, 0.7278], ["O", 0.7666, 0.4373, 0.8211], ["O", 0.3898, 0.3797, 0.492], ["Nb", 0.3697, 0.4209, 0.9293], ["Nb", 0.6363, 0.9914, 0.5647], ["O", 0.6223, 0.4575, 0.4455], ["O", 0.2406, 0.5236, 0.4751], ["Y", 0.5729, 0.8796, 0.7071], ["O", 0.3861, 0.4933, 0.7326], ["O", 0.4604, 0.1698, 0.45], ["O", 0.0305, 0.9817, 0.4418], ["O", 0.8429, 0.7465, 0.5375], ["O", 0.8529, 0.2789, 0.7787], ["O", 0.6612, 0.8611, 0.5404], ["O", 0.6163, 0.0989, 0.988], ["O", 0.5729, 0.8549, 0.7652], ["O", 0.3472, 0.8491, 0.7848], ["O", 0.1022, 0.0823, 0.4994], ["O", 0.6057, 0.6688, 0.8142], ["O", 0.4519, 0.374, 0.9649], ["O", 0.5447, 0.7596, 0.8914], ["O", 0.2079, 0.1216, 0.9745], ["O", 0.2271, 0.6401, 0.6029], ["Nb", 0.173, 0.0214, 0.5943], ["Nb", 0.179, 0.1493, 0.8034], ["O", 0.0966, 0.1353, 0.4024], ["O", 0.2339, 0.2501, 0.4411], ["O", 0.4576, 0.5133, 0.8303], ["O", 0.7393, 0.9672, 0.6732], ["O", 0.0311, 0.257, 0.4639], ["O", 0.5038, 0.9935, 0.9046], ["O", 0.5501, 0.9277, 0.4445], ["O", 0.7354, 0.1147, 0.8001], ["Nb", 0.2698, 0.7206, 0.6393], ["O", 0.7413, 0.1834, 0.4541], ["Nb", 0.425, 0.9379, 0.6198], ["O", 0.1904, 0.8597, 0.9326], ["O", 0.0954, 0.0042, 0.6356], ["O", 0.4186, 0.3069, 0.8931], ["O", 0.2812, 0.1064, 0.9039]]}, "structure_after_r2scan": {"lattice_angstrom": [[12.219, 0.0, 0.0], [0.0, 12.219, 0.0], [0.0, 0.0, 38.595]], "sites_fractional": [["In", 0.9886, 0.9896, 0.3863], ["In", 0.2168, 0.2344, 0.3833], ["In", 0.9595, 0.4814, 0.3884], ["In", 0.2593, 0.7396, 0.3954], ["In", 0.4129, 0.0083, 0.4253], ["In", 0.7573, 0.2527, 0.4041], ["In", 0.516, 0.5145, 0.4055], ["In", 0.7391, 0.7791, 0.3863], ["As", 0.1129, 0.3859, 0.3517], ["As", 0.3759, 0.1111, 0.3614], ["As", 0.1302, 0.8636, 0.3556], ["As", 0.3882, 0.618, 0.3572], ["As", 0.6258, 0.3736, 0.3622], ["As", 0.8572, 0.1255, 0.3561], ["As", 0.5997, 0.9039, 0.3565], ["As", 0.8586, 0.6303, 0.354], ["In", 0.9916, 0.2437, 0.3163], ["In", 0.251, 0.9975, 0.3173], ["In", 0.9991, 0.7467, 0.3162], ["In", 0.2566, 0.5058, 0.3164], ["In", 0.5014, 0.2481, 0.3204], ["In", 0.7408, 0.9939, 0.3158], ["In", 0.5052, 0.7551, 0.3178], ["In", 0.7409, 0.4913, 0.3166], ["As", 0.125, 0.125, 0.277], ["As", 0.375, 0.375, 0.277], ["As", 0.125, 0.625, 0.277], ["As", 0.375, 0.875, 0.277], ["As", 0.625, 0.125, 0.277], ["As", 0.875, 0.375, 0.277], ["As", 0.625, 0.625, 0.277], ["As", 0.875, 0.875, 0.277], ["In", 0.0, 0.0, 0.2374], ["In", 0.25, 0.25, 0.2374], ["In", 0.0, 0.5, 0.2374], ["In", 0.25, 0.75, 0.2374], ["In", 0.5, 0.0, 0.2374], ["In", 0.75, 0.25, 0.2374], ["In", 0.5, 0.5, 0.2374], ["In", 0.75, 0.75, 0.2374], ["As", 0.125, 0.375, 0.1979], ["As", 0.375, 0.125, 0.1979], ["As", 0.125, 0.875, 0.1979], ["As", 0.375, 0.625, 0.1979], ["As", 0.625, 0.375, 0.1979], ["As", 0.875, 0.125, 0.1979], ["As", 0.625, 0.875, 0.1979], ["As", 0.875, 0.625, 0.1979], ["In", 0.0, 0.25, 0.1583], ["In", 0.25, 0.0, 0.1583], ["In", 0.0, 0.75, 0.1583], ["In", 0.25, 0.5, 0.1583], ["In", 0.5, 0.25, 0.1583], ["In", 0.75, 0.0, 0.1583], ["In", 0.5, 0.75, 0.1583], ["In", 0.75, 0.5, 0.1583], ["As", 0.125, 0.125, 0.1187], ["As", 0.375, 0.375, 0.1187], ["As", 0.125, 0.625, 0.1187], ["As", 0.375, 0.875, 0.1187], ["As", 0.625, 0.125, 0.1187], ["As", 0.875, 0.375, 0.1187], ["As", 0.625, 0.625, 0.1187], ["As", 0.875, 0.875, 0.1187], ["In", 0.0054, 0.999, 0.0785], ["In", 0.2454, 0.2558, 0.0782], ["In", 0.9993, 0.5022, 0.0786], ["In", 0.2495, 0.7507, 0.0789], ["In", 0.5052, 0.9951, 0.0798], ["In", 0.7456, 0.2557, 0.0804], ["In", 0.5008, 0.4941, 0.0788], ["In", 0.7535, 0.7478, 0.079], ["As", 0.115, 0.3773, 0.0354], ["As", 0.3885, 0.1358, 0.0432], ["As", 0.1273, 0.8735, 0.0359], ["As", 0.3758, 0.6228, 0.0406], ["As", 0.6261, 0.3735, 0.0381], ["As", 0.8879, 0.1466, 0.0433], ["As", 0.6221, 0.8631, 0.0391], ["As", 0.8805, 0.6299, 0.0382], ["In", 0.9445, 0.3008, 0.9973], ["In", 0.2815, 0.9941, 0.0074], ["In", 0.007, 0.7414, 0.9948], ["In", 0.2214, 0.5314, 0.0024], ["In", 0.5178, 0.234, 0.9975], ["In", 0.7501, 0.0175, 0.015], ["In", 0.5201, 0.7108, 0.9975], ["In", 0.7418, 0.5137, 0.9992], ["Nb", 0.7013, 0.5776, 0.8176], ["O", 0.374, 0.8249, 0.425], ["Nb", 0.6562, 0.9745, 0.7849], ["O", 0.8554, 0.9547, 0.8975], ["O", 0.3092, 0.1668, 0.7952], ["O", 0.1923, 0.8831, 0.5644], ["O", 0.7404, 0.5857, 0.5001], ["O", 0.091, 0.1059, 0.5662], ["O", 0.6592, 0.8987, 0.948], ["O", 0.0373, 0.7193, 0.5799], ["O", 0.1178, 0.7158, 0.6613], ["Nb", 0.1468, 0.1781, 0.94], ["Nb", 0.9198, 0.8628, 0.458], ["O", 0.8774, 0.3625, 0.4186], ["Nb", 0.9132, 0.1335, 0.7725], ["Nb", 0.4478, 0.7453, 0.7847], ["O", 0.6082, 0.6944, 0.4143], ["O", 0.9619, 0.9405, 0.5679], ["O", 0.0584, 0.1879, 0.7679], ["O", 0.3144, 0.6633, 0.8946], ["Nb", 0.6648, 0.4504, 0.4902], ["O", 0.6048, 0.2283, 0.8282], ["O", 0.8507, 0.0011, 0.9708], ["Nb", 0.111, 0.8659, 0.6722], ["O", 0.2036, 0.6733, 0.7332], ["Nb", 0.331, 0.6054, 0.7252], ["O", 0.9188, 0.9471, 0.501], ["O", 0.9493, 0.0456, 0.8082], ["O", 0.2785, 0.526, 0.9499], ["O", 0.5382, 0.5039, 0.5091], ["O", 0.8652, 0.8719, 0.4103], ["O", 0.7706, 0.8784, 0.7955], ["O", 0.952, 0.8827, 0.682], ["O", 0.4128, 0.3773, 0.4171], ["O", 0.8245, 0.7995, 0.7345], ["Nb", 0.7517, 0.2648, 0.8211], ["O", 0.2556, 0.0295, 0.4483], ["Nb", 0.4775, 0.8776, 0.8647], ["O", 0.3238, 0.9166, 0.8685], ["Y", 0.1559, 0.8201, 0.7663], ["O", 0.1452, 0.6636, 0.9745], ["O", 0.4848, 0.001, 0.5814], ["O", 0.6331, 0.3026, 0.5108], ["Y", 0.9598, 0.0626, 0.8649], ["O", 0.3619, 0.7703, 0.6055], ["Nb", 0.7357, 0.1956, 0.5011], ["Nb", 0.9157, 0.7952, 0.5756], ["Nb", 0.5408, 0.0001, 0.9535], ["O", 0.5739, 0.9322, 0.8314], ["Nb", 0.9822, 0.0549, 0.5309], ["O", 0.232, 0.4043, 0.8054], ["O", 0.4565, 0.5081, 0.9093], ["O", 0.1281, 0.6767, 0.5093], ["O", 0.081, 0.0625, 0.9115], ["O", 0.878, 0.1649, 0.5244], ["O", 0.1632, 0.9816, 0.7902], ["O", 0.8157, 0.356, 0.4898], ["O", 0.337, 0.609, 0.6741], ["O", 0.9843, 0.7353, 0.4622], ["Nb", 0.5136, 0.7687, 0.4446], ["O", 0.3012, 0.0233, 0.6107], ["Nb", 0.8478, 0.742, 0.7844], ["Nb", 0.8185, 0.8973, 0.9391], ["O", 0.4235, 0.9464, 0.9768], ["Nb", 0.4172, 0.1468, 0.8973], ["O", 0.6673, 0.0812, 0.5284], ["Nb", 0.1892, 0.9483, 0.8927], ["O", 0.7912, 0.6042, 0.7737], ["O", 0.8407, 0.4046, 0.9758], ["O", 0.6439, 0.7513, 0.6688], ["O", 0.8193, 0.7712, 0.6143], ["O", 0.9065, 0.7823, 0.9536], ["Nb", 0.6941, 0.8388, 0.6342], ["O", 0.3478, 0.6213, 0.5262], ["O", 0.726, 0.9793, 0.5978], ["O", 0.0066, 0.507, 0.4383], ["Nb", 0.3769, 0.2848, 0.4521], ["O", 0.4395, 0.7456, 0.8356], ["Nb", 0.3561, 0.4544, 0.7925], ["O", 0.795, 0.693, 0.8309], ["O", 0.9954, 0.7544, 0.7851], ["O", 0.1662, 0.6649, 0.4314], ["O", 0.4759, 0.9241, 0.6626], ["O", 0.3556, 0.6149, 0.7796], ["Nb", 0.1098, 0.595, 0.4702], ["Y", 0.2134, 0.7047, 0.5566], ["O", 0.121, 0.1384, 0.8457], ["O", 0.526, 0.0857, 0.777], ["O", 0.0842, 0.9122, 0.8636], ["O", 0.4337, 0.6087, 0.4497], ["O", 0.7667, 0.8114, 0.4699], ["O", 0.5701, 0.8378, 0.6062], ["Nb", 0.2674, 0.6962, 0.9381], ["O", 0.6387, 0.6213, 0.9769], ["Nb", 0.4695, 0.6092, 0.8719], ["Nb", 0.7114, 0.7383, 0.5069], ["O", 0.2361, 0.3057, 0.933], ["O", 0.8368, 0.2068, 0.8547], ["Nb", 0.3856, 0.5333, 0.4911], ["O", 0.4514, 0.7097, 0.7292], ["Nb", 0.4648, 0.1858, 0.8055], ["O", 0.0204, 0.2425, 0.9531], ["O", 0.2657, 0.8547, 0.6539], ["O", 0.6163, 0.5834, 0.8624], ["Nb", 0.9562, 0.3758, 0.467], ["Nb", 0.1281, 0.1056, 0.4508], ["O", 0.5618, 0.7341, 0.49], ["Nb", 0.8311, 0.9255, 0.7085], ["O", 0.4569, 0.3335, 0.7899], ["O", 0.0315, 0.4629, 0.4974], ["O", 0.1466, 0.9019, 0.7162], ["O", 0.4868, 0.153, 0.9441], ["O", 0.3882, 0.7312, 0.9615], ["O", 0.4339, 0.1182, 0.8502], ["O", 0.6817, 0.9648, 0.7356], ["O", 0.8901, 0.0508, 0.7311], ["O", 0.7358, 0.4219, 0.8231], ["O", 0.3885, 0.3672, 0.4923], ["Nb", 0.365, 0.4029, 0.9324], ["Nb", 0.6251, 0.9743, 0.5639], ["O", 0.6309, 0.4499, 0.4448], ["O", 0.24, 0.5095, 0.4741], ["Y", 0.5571, 0.8459, 0.7091], ["O", 0.3382, 0.4601, 0.7399], ["O", 0.4581, 0.1586, 0.45], ["O", 0.0234, 0.9781, 0.4416], ["O", 0.8422, 0.7418, 0.5373], ["O", 0.8477, 0.2715, 0.7809], ["O", 0.6521, 0.845, 0.5395], ["O", 0.6205, 0.0904, 0.9869], ["O", 0.5532, 0.8469, 0.7675], ["O", 0.3295, 0.8315, 0.7801], ["O", 0.0952, 0.0728, 0.499], ["O", 0.5813, 0.6301, 0.7954], ["O", 0.4371, 0.3631, 0.9707], ["O", 0.5209, 0.7683, 0.8934], ["O", 0.1958, 0.1076, 0.978], ["O", 0.2216, 0.6101, 0.6051], ["Nb", 0.162, 0.9975, 0.5924], ["Nb", 0.162, 0.1239, 0.8004], ["O", 0.0966, 0.1242, 0.4014], ["O", 0.2319, 0.2432, 0.4403], ["O", 0.4093, 0.5204, 0.8383], ["O", 0.7341, 0.9442, 0.6699], ["O", 0.0284, 0.2451, 0.4625], ["O", 0.5048, 0.9979, 0.9034], ["O", 0.548, 0.9148, 0.4437], ["O", 0.7438, 0.1005, 0.7932], ["Nb", 0.2632, 0.6929, 0.6411], ["O", 0.7365, 0.1728, 0.4544], ["Nb", 0.4146, 0.9102, 0.6197], ["O", 0.1981, 0.8405, 0.9276], ["O", 0.085, 0.9651, 0.6332], ["O", 0.4153, 0.2971, 0.8957], ["O", 0.2791, 0.0956, 0.908]]}, "definitions": "The barrier for holes is the channel's valence edge less the insulator's, and that for electrons is the insulator's conduction edge less the channel's. By our own rule, the glass's valence edge passes over one filled level for every 20 anions, which in oxides usually puts it 0.2 to 0.7 eV under the highest, and with nitrogen can put it further. Its conduction edge passes over up to as many empty levels that are spread over fewer than ten atoms.", "run_times": ["r²SCAN and HSE06 on the channel's crystal in our DFT code (8 atoms): 52 s on 16 vCPUs (AMD EPYC).", "melt, quench and vibrations of the glass with PET-MAD, 6 runs (102 atoms): 856 to 2,174 s each on 4 vCPUs (AMD EPYC, Intel Xeon).", "r²SCAN relaxation of the glass in our DFT code, 6 runs (102 atoms): 284 to 1,594 s each on 16 vCPUs (Intel Xeon).", "levels of the glass in our DFT code, once with HSE06 and twice with dielectric-dependent PBE0, 6 runs (102 atoms): 407 to 1,125 s each on 16 vCPUs (AMD EPYC, Intel Xeon).", "melt and quench of the insulator on the channel with PET-MAD, 10 runs (243 atoms): 661 to 1,520 s each on 16 vCPUs (AMD EPYC, Intel Xeon).", "r²SCAN relaxation of the stack in our DFT code, 10 runs (243 atoms): 390 to 899 s each on 16 vCPUs (AMD EPYC, Intel Xeon)."]}